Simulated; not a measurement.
{"formula": "NaPbCl3", "space_group": "Cmcm", "property": "refractive index and optical absorption", "method": {"name": "r²SCAN with spin–orbit coupling, by independent particles, with the shift that would give HSE06's gap without the coupling, and without excitons, local fields or phonons", "program": "dft", "known_error": "In our tests it missed 15 measured gaps of compounds of Tl, Pb or Bi by 0.4 eV on average, mostly too low, and eight refractive indices were 4% too high."}, "notes": ["Each transition is smeared by 0.1 eV, which limits how well an onset is placed.", "If this is a halide perovskite, its gap with the coupling is far too narrow: in our tests by 0.5 eV with germanium, and in static cubic cells by 1.1 to 2.1 with tin and 1.5 with lead.", "The remaining notes are on the crystal's structure and ground state.", "Without spin–orbit coupling, the gap in r²SCAN+rVV10 of a halide of Tl or Pb is typically about 10% too narrow.", "With spin–orbit coupling a gap in r²SCAN+rVV10 is usually too narrow, so it needn't be nearer the real one than the gap without."], "structure": {"cell": {"a": 3.977, "b": 13.067, "c": 10.241}, "sites": [["Na", "4c", 0, 0.2482, 0.25], ["Pb", "4a", 0, 0, 0], ["Cl", "4c", 0, 0.8988, 0.25], ["Cl", "8f", 0, 0.3525, 0.5768]], "relaxed_in": "r²SCAN+rVV10", "starting_structure": "a guess, made by putting other elements into another crystal's structure, and relaxing or resizing it with learned potentials"}, "values": {"refractive_index_at_long_wavelengths": 1.96, "electronic_permittivity": 3.84, "refractive_index_at_589_nm": 2.03, "refractive_index_at_589_nm_by_polarisation": {"along a": 2.03, "along b": 2.05, "along c": 2.02}, "birefringence_at_long_wavelengths": 0.03, "birefringence_at_589_nm": 0.028, "abbe_number": 17, "onset_of_direct_absorption_at_1_per_μm_eV": 3.83, "onset_above_band_gap_eV": 0.31, "onset_of_direct_absorption_at_10_per_μm_eV": 4.04, "direct_absorption_at_589_nm_per_μm": 0, "efficiency_of_an_ideal_solar_cell_0.5_μm_thick_by_direct_absorption_percent": 0.2}, "ground_state": {"method": "r²SCAN+rVV10", "program": "dft", "energy_above_hull_meV_per_atom": 70, "magnetic_order": "none"}, "notes_on_the_results": {"notes": ["Every transition is moved up by 0.49 eV, which without the coupling would make the least direct gap 4.53 eV, as in HSE06. The coupling narrows r²SCAN's least direct gap by 0.72 eV, to 3.33 eV, which the shift makes 3.81 eV. It narrows r²SCAN's band gap by 0.72 eV, and the same change turns the 4.24 eV in HSE06 into 3.52 eV.", "The polarisations' onsets lie close together: their spread, from where one reaches 1 per μm to where all do, is 0.07 eV.", "Up to 11 eV, the mean ε₂, smoothed by 0.1 eV, has peaks of 3.2 at 4.6 eV, 5.8 at 5.8 eV and 5.0 at 7.0 eV.", "Without the coupling, by the same functional and shift, absorption would reach 1 per μm at 4.61 eV, which is 0.37 eV above its band gap of 4.24 eV; the spread between polarisations would be 0.30 eV; the index at 589 nm would be 1.98; the Abbe number would be 22.5; a film's efficiency would be 0.0%.", "The remaining notes are on the crystal's structure and ground state.", "Another structure of this formula, one from OQMD in space group R3c, lies 28 meV per atom below the crystal."]}, "run_times": {"this_property": ["r²SCAN single point, 2 runs (10 atoms): 7 s (48 k-points) and 16 s (180 k-points) on 4 vCPUs (Intel Xeon).", "r²SCAN single point with band energies, 2 runs (10 atoms, 48 k-points): 10 s (bands at 21 k-points) and 16 s (bands at 51 k-points) on 4 vCPUs (Intel Xeon).", "HSE06 single point with band energies (10 atoms, 24 k-points, bands at 3 k-points): 17 s on 16 vCPUs (Intel Xeon).", "r²SCAN+SOC single point with band energies (10 atoms, 48 k-points, with a search for the band edges over many further k-points): 19 s on 16 vCPUs (Intel Xeon).", "r²SCAN+SOC single point with independent-particle optics (10 atoms, 48 k-points, 3,072-point k-mesh for the optics, 186 bands): 7.7 min on 16 vCPUs (Intel Xeon).", "r²SCAN single point with independent-particle optics (10 atoms, 48 k-points, 3,072-point k-mesh for the optics, 93 bands): 38 s on 16 vCPUs (Intel Xeon).", "r²SCAN single point with independent-particle optics (10 atoms, 80 k-points, 40-point k-mesh for the optics, 93 bands, k·p interpolation between the k-points): 40 s on 4 vCPUs (Intel Xeon).", "Together these used 2.5 vCPU-hours."]}}